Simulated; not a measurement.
{"formula": "Zr3Rh2PdAl3", "space_group": "P-62m", "property": "relaxed structure and formation energy", "method": {"name": "r²SCAN", "program": "dft", "known_error": "On alloys and other crystals with few anions or none in our tests, it missed measured formation enthalpies by 0.05 eV per atom and volumes by 1.5% on average. Its competing phases and elements may have used any of our builds. Put on one zero, their energies agreed within 0.13 meV per atom in nine of ten, but about one magnetic run in fifty ended in another state."}, "notes": ["A learned potential took the relaxation's first steps, and DFT finished it. No distortion of lower symmetry was looked for, except any that an order of spins or orbitals brings, so the crystal may be unstable against one.", "The hull is built from a list of measured and predicted phases of these elements, in the same method. Most of those were relaxed by a learned potential and then loosely by DFT, which in a few left the potential's cell as it was.", "In our tests the cohesive energies of 22 transition metals missed by 0.4 eV per atom on average, and a compound carries its elements' errors in proportion.", "The states at the Fermi level are averaged over about 0.1 eV.", "The formation energy is relative to ω-Zr (lower in r²SCAN than its usual form), fcc Rh, fcc Pd (ferromagnetic in r²SCAN, unlike the real metal; the moments lower that metal by about 10 meV per Pd atom) and fcc Al.", "Our list of phases has no other structure of this formula, so none was compared."], "structure": {"cell": {"a": 7.198, "c": 3.473}, "sites": [["Zr", "3f", 0.4091, 0, 0], ["Rh", "2d", "1/3", "2/3", 0.5], ["Pd", "1a", 0, 0, 0], ["Al", "3g", 0.741, 0, 0.5]], "relaxed_in": "r²SCAN", "before_relaxation": {"source": "a calculated one from the Open Quantum Materials Database", "space_group": "P-62m", "cell": {"a": 7.219, "c": 3.5}, "sites": [["Zr", "3f", 0.4093, 0, 0], ["Rh", "2d", "1/3", "2/3", 0.5], ["Pd", "1a", 0, 0, 0], ["Al", "3g", 0.7402, 0, 0.5]]}}, "values": {"formation_energy_eV_per_atom": -0.891, "energy_above_hull_meV_per_atom": 0, "cohesive_energy_eV_per_atom": 5.65, "band_gap_eV": 0.0, "states_at_fermi_level_per_eV_per_atom": 0.45, "unenhanced_sommerfeld_coefficient_mJ_per_K2_per_mol_of_atoms": 1.07, "density_g_per_cm3": 7.11, "volume_Å3_per_atom": 17.32, "magnetic_order": "none", "dimensions_of_bonding": 3, "is_polar": false, "nearest_neighbours_Å": {"Pd–Al": 2.55, "Rh–Al": 2.71, "Zr–Rh": 2.79}, "neighbours": {"Zr": "4 Rh at 2.79 Å, 1 Pd at 2.95 Å, 6 Al (2 at 2.95 and 4 at 3.11 Å) and 2 Zr at 3.47 Å", "Rh": "3 Al at 2.71 Å and 6 Zr at 2.79 Å", "Pd": "6 Al at 2.55 Å and 3 Zr at 2.95 Å", "Al": "2 Pd at 2.55 Å, 2 Rh at 2.71 Å and 6 Zr (2 at 2.95 and 4 at 3.11 Å)"}, "shortest_distances_of_other_pairs_Å": {"Al–Al": 3.23, "Rh–Rh": 3.47, "Pd–Pd": 3.47}, "lowest_mixture_of_other_formulas": [{"formula": "ZrRhAl", "space_group": "P-62m", "share_of_atoms": 0.667, "formation_energy_eV_per_atom": -0.918, "structure_is_by_analogy": true}, {"formula": "ZrPdAl", "space_group": "P-62c", "share_of_atoms": 0.333, "formation_energy_eV_per_atom": -0.801, "structure_is_by_analogy": true}], "energy_above_that_mixture_meV_per_atom": -12}, "notes_on_the_results": {"notes": ["The relaxed crystal is itself among the listed phases, one from OQMD.", "No lower state came from starting with parallel or opposed spins."]}, "run_times": {"relaxation_and_ground_state": ["The learned potential PET-MAD, first guess at the structure, which DFT may not use (9 atoms): 17 s on 4 vCPUs (AMD EPYC).", "r²SCAN single point, 10 runs: from 11 s (9 atoms, 250 k-points, light settings) to 28 s (18 atoms, 5×5×5 k-mesh, spin-polarised, light settings) on 4 vCPUs (AMD EPYC), summing to 2.9 min.", "r²SCAN single point (18 atoms, 180 k-points, spin-polarised, light settings): 26 s on 16 vCPUs (AMD EPYC).", "r²SCAN relaxation (9 atoms, 297 k-points, 5 steps): 19 s on 4 vCPUs (AMD EPYC).", "r²SCAN relaxation (9 atoms, 686 k-points, 5 steps): 13 s on 16 vCPUs (AMD EPYC).", "r²SCAN single point with band energies (9 atoms, 396 k-points, bands at 140 k-points): 11 s on 16 vCPUs (AMD EPYC).", "Together these used 27 vCPU-minutes."]}}